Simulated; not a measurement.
{"formula": "Ti2CBi", "space_group": "P6_3/mmc", "property": "plasma frequency and Fermi velocity", "method": {"name": "r²SCAN", "program": "The DFT code and BoltzTraP2 26.3.1", "known_error": "In our tests on 28 metals, its plasma frequencies missed the measured ones by 13% in the median and were mostly too high, most of all in the magnets Fe and FeSn, at 1.7 and 2.6 times the measured."}, "notes": ["BoltzTraP2 interpolated the bands from 320 irreducible k-points. The sums over the Fermi surface are at 300 K, without spin–orbit coupling. The plasma frequency is Drude's, unscreened. All electrons are taken to have one mean free path λ, which isn't calculated. Correlations that make electrons heavier are left out."], "structure": {"cell": {"a": 3.288, "c": 13.584}, "sites": [["Ti", "4f", "1/3", "2/3", 0.5764], ["C", "2a", 0, 0, 0], ["Bi", "2c", "1/3", "2/3", 0.25]], "relaxed_in": "r²SCAN", "starting_structure": "a calculated one, made by putting other elements into a structure from the Materials Project or the Crystallography Open Database and relaxing it with the learned potential PET-OMat"}, "values": {"plasma_frequency_eV": 4.99, "rms_fermi_velocity_1e5_m_per_s": 4.37, "resistivity_times_mean_free_path_1e-16_ohm_m2": 10.6, "lowest_plasma_frequency_eV": 2.66, "highest_plasma_frequency_eV": 5.81, "resistivity_times_mean_free_path_along_best_axis_1e-16_ohm_m2": 7.77, "resistivity_times_mean_free_path_along_worst_axis_1e-16_ohm_m2": 37.0}, "ground_state": {"method": "r²SCAN", "program": "dft", "energy_above_hull_meV_per_atom": 61, "magnetic_order": "none"}, "notes_on_the_results": {"notes": ["The plasma frequency is 5.81 eV in the ab plane and 2.66 along c, with a root mean square of 4.99. On their own k-mesh, these sums have 0.79 states per eV and atom at the Fermi level.", "The resistivity times λ is 7.77 × 10⁻¹⁶ Ω m² in the ab plane and 37.0 along c, with a harmonic mean of 10.6.", "The remaining notes are on the crystal's structure and ground state.", "The crystal lies 61 meV per atom above another structure of this formula, one built by analogy with a form of Ti₂AuC, in space group P2_1/m."]}, "run_times": {"this_property": ["r²SCAN single point with band energies, 2 runs (8 atoms, 432 k-points): 11 s (bands at 72 k-points) and 16 s (bands at 132 k-points) on 4 vCPUs (AMD EPYC).", "r²SCAN single point with band energies, 3 runs (8 atoms, 432 k-points, bands at 320 k-points): 9 to 13 s each on 16 vCPUs (AMD EPYC), summing to 32 s.", "BoltzTraP2, band interpolation and Boltzmann transport, 3 runs (8 atoms, 8 bands): from 8 s (320 irreducible k-points) to 12 s (72 irreducible k-points) on 4 vCPUs (AMD EPYC), summing to 31 s.", "Together these used 12 vCPU-minutes."]}}